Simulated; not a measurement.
{"formula": "NaLi2GaSb2", "space_group": "Pmc2_1", "property": "refractive index and optical absorption", "method": {"name": "r²SCAN by independent particles, moved to HSE06's gap, without excitons, local fields, phonons or spin–orbit coupling", "program": "dft", "known_error": "In our test on PbTe, whose gap spin–orbit coupling nearly closes, this method falsely made it a solar cell of 28% efficiency."}, "notes": ["If p, d or f levels of Sb form a band edge, spin–orbit coupling mixes them, which can brighten a weak or forbidden transition, though not one that parity forbids, and can shrink the spread between polarisations.", "The remaining notes are on the crystal's structure and ground state.", "With spin–orbit coupling a gap in r²SCAN is usually too narrow, so it needn't be nearer the real one than the gap without."], "caution": "Some of these results are doubtful; see the notes after them.", "values": {"refractive_index_at_long_wavelengths": 3.7, "electronic_permittivity": 13.7, "refractive_index_at_589_nm": 4.35, "refractive_index_at_589_nm_by_polarisation": {"along a": 4.3, "along b": 4.39, "along c": 4.39}, "birefringence_at_long_wavelengths": 0.334, "birefringence_at_589_nm": 0.088, "abbe_number": null, "onset_of_direct_absorption_at_1_per_μm_eV": 0.55, "onset_above_band_gap_eV": 0.17, "onset_of_direct_absorption_at_10_per_μm_eV": 1.7, "direct_absorption_at_589_nm_per_μm": 22, "efficiency_of_an_ideal_solar_cell_0.5_μm_thick_by_direct_absorption_percent": 8.1}, "structure": {"cell": {"a": 4.417, "b": 8.173, "c": 7.579}, "sites": [["Na", "2a", 0, 0.0707, 0], ["Li", "2a", 0, 0.3164, 0.369], ["Li", "2b", 0.5, 0.4169, 0.0508], ["Ga", "2b", 0.5, 0.1767, 0.6507], ["Sb", "2a", 0, 0.3595, 0.741], ["Sb", "2b", 0.5, 0.1344, 0.2877]], "relaxed_in": "r²SCAN", "starting_structure": "a calculated one from the Alexandria database"}, "ground_state": {"method": "r²SCAN", "program": "dft", "energy_above_hull_meV_per_atom": 52, "magnetic_order": "none"}, "notes_on_the_results": {"notes": ["Spin–orbit coupling takes much of HSE06's gap, so this spectrum, which lacks it, may be far from the real one.", "Every transition is moved up by 0.19 eV, which makes the least direct gap 0.38 eV, as in HSE06. That is also its band gap.", "The transition across r²SCAN's least direct gap, at Γ, is weak: its Kane energy 2|p|²/m is 0.82 eV, as a mean over polarisations (2.5 along a, 0.00 along b and 0.00 along c). The first transition at that point whose mean Kane energy is 1 eV or more lies 0.32 eV higher.", "Some polarisation reaches 1 per μm at 0.42 eV, and at 0.71 eV all of them do, a spread of 0.30 eV. By axis, it is first reached at 0.42 eV along a, 0.71 eV along b and 0.63 eV along c.", "Up to 7 eV, the mean ε₂, smoothed by 0.1 eV, has a peak of 17 at 3.4 eV.", "Light of 589 nm lies above the direct gap, so the index there is the real part of a complex one, which we haven't tested and which can change fast with the wavelength. The mean index doesn't rise from 656 nm to 486, where it is 4.06 and 3.89, so it has no Abbe number.", "Sunlight (AM1.5G) offers 67.2 mA/cm² above the band gap of 0.38 eV, of which a film 500 nm thick on a mirror, with no reflection at its front, absorbs 64.1. With only the radiative loss of a perfect absorber with that gap, a film's efficiency would be 8.1%.", "Spin–orbit coupling, which is left out, narrows the least direct gap by 0.20 eV, and may move the onsets by as much. A solar cell's efficiency could be far from this one.", "Spin–orbit coupling may invert these bands, which would make this spectrum's edge false.", "The onsets share the error of HSE06's gap. In our tests on 27 semiconductors to which it gave under 1 eV, HSE06 missed the measured gap by 0.2 eV on average.", "The remaining notes are on the crystal's structure and ground state.", "In r²SCAN, a gap as narrow as this crystal's is often half the real one, or less."]}, "run_times": {"this_property": ["HSE06 single point with band energies, 3 runs (12 atoms, 54 k-points): from 37 s (bands at 4 k-points) to 40 s (bands at 5 k-points) on 16 vCPUs (Intel Xeon), summing to 1.9 min.", "r²SCAN single point with independent-particle optics (12 atoms, 128 k-points, 110 bands, k·p interpolation between the k-points): 4.0 min on 4 vCPUs (Intel Xeon).", "r²SCAN single point with independent-particle optics (12 atoms, 128 k-points, 1 k-point for the optics, 16 empty bands): 1.8 min on 4 vCPUs (Intel Xeon).", "Together these used 54 vCPU-minutes."]}}